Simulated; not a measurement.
{"formula": "Ag2InSnTe4", "space_group": "I-42m", "property": "electric field gradients and quadrupole couplings", "method": {"name": "r²SCAN+rVV10", "program": "dft", "known_error": "In our tests on 74 crystals, 83 quadrupole couplings of various elements lay typically 10% from the measured ones, and within 25% four times in five, though small ones can be far off."}, "notes": ["The gradients are for atoms at rest. Vzz is the tensor's principal value of largest size. A coupling is the size of eQVzz/h, for the isotope's tabulated quadrupole moment Q (Stone, IAEA, INDC(NDS)-0833, 2021).", "Spin–orbit coupling is left out, which can move the gradients at and beside In, Sn and Te. In our tests it moved some heavy elements' by next to nothing, and Bi's in Bi₂Se₃ by over half."], "caution": "Some of these results are doubtful; see the notes after them.", "structure": {"cell": {"a": 6.576, "c": 12.751}, "sites": [["Ag", "4d", 0, 0.5, 0.25], ["In", "2a", 0, 0, 0], ["Sn", "2b", 0, 0, 0.5], ["Te", "8i", 0.2428, 0.2428, 0.1318]], "relaxed_in": "r²SCAN+rVV10", "starting_structure": "a calculated one from the Alexandria database"}, "values": {"sites": {"Ag": {"Vzz_1e21_V_per_m2": -0.64, "asymmetry": 0.0}, "In": {"Vzz_1e21_V_per_m2": -1.12, "asymmetry": 0.0, "Vzz_axis": "along c", "isotope": "115In", "quadrupole_coupling_size_MHz": 20.9, "highest_NQR_line_MHz": 3.48}, "Sn": {"Vzz_1e21_V_per_m2": 1.63, "asymmetry": 0.0}, "Te": {"Vzz_1e21_V_per_m2": -27.3, "asymmetry": 0.98}}}, "ground_state": {"method": "r²SCAN+rVV10", "program": "dft", "energy_above_hull_meV_per_atom": 88, "magnetic_order": "none"}, "notes_on_the_results": {"notes": ["By Löwdin's projections, In's p orbital along the axis of Vzz holds 0.59 electrons, and the two across it 0.57 each on average. These counts move charge from anions to cations, so they compare only between sites with like neighbours, and to about 0.03 electron. In our tests an imbalance of under 0.2 electron followed the gradient poorly.", "At Ag, Sn and Te, a coarser mesh of k-points may change the gradient by up to a quarter, or by 0.04 × 10²¹ V/m² where it is small.", "Where the asymmetry is near 1, Vzz's sign and axis say little."]}, "run_times": {"this_property": ["r²SCAN+rVV10 single point with electric field gradients, 2 runs (8 atoms): 20 s (800 k-points) and 29 s (1,600 k-points) on 16 vCPUs (AMD EPYC).", "r²SCAN+rVV10 single point (8 atoms, 392 k-points): 50 s on 4 vCPUs (AMD EPYC).", "Together these used 16 vCPU-minutes."]}}